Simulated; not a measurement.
{"formula": "Ti2CrGe6", "space_group": "C222", "property": "Bader charges", "method": {"name": "r²SCAN, with Bader's analysis of the density", "program": "our DFT code", "known_error": "In our tests on over 100 crystals, our DFT code's and VASP's mean charges of an element differed by 0.01 e in the median, and by about 0.3 e at most, in perchlorates, where our DFT code's match a calculation with all the electrons."}, "notes": ["Sites are numbered by element in the order of the structure's list, and are given only where an element's atoms differ by 0.05 e or more.", "A Bader charge is not an oxidation state: in a salt it's usually smaller, and in an alloy it also counts how the atoms share the space.", "Our own script averages the atoms' charges, and gives any maximum of the density on a bond between two like atoms of a non-metal or metalloid to those atoms.", "Electrons between the atoms, as in an electride, count as an atom's unless the density has a maximum there.", "The remaining notes are on the crystal's structure and ground state.", "r²SCAN puts the magnetic metals Cr, Fe and Co too low in energy beside many of their compounds, so one that has been made can seem unstable, most of all where that element is among its competing phases.", "r²SCAN can give a metal moments that are too large, or that the real one lacks, and can choose the wrong order."], "structure": {"cell": {"a": 4.876, "b": 8.531, "c": 6.717}, "sites": [["Ti", "4k", 0.25, 0.25, 0.6657], ["Cr", "2a", 0, 0, 0], ["Ge", "4g", 0, 0.3293, 0], ["Ge", "8l", 0.2475, 0.418, 0.3307]], "relaxed_in": "r²SCAN", "starting_structure": "a calculated one from the Alexandria database"}, "values": {"mean_charges_e": {"Ti": 1.27, "Cr": 0.69, "Ge": -0.54}, "charges_of_unlike_sites_e": {"Ge1": -0.49, "Ge2": -0.56}, "mean_basin_volumes_Å3": {"Ti": 10.5, "Cr": 11.9, "Ge": 17.8}}, "ground_state": {"method": "r²SCAN", "program": "our DFT code", "energy_above_hull_meV_per_atom": 106, "magnetic_order": "antiferromagnetic"}, "run_times": {"this_property": ["Our DFT code, r²SCAN single point with Bader charges (18 atoms, 320 k-points, spin-polarised): 4.0 min on 16 vCPUs (Intel Xeon)."]}}